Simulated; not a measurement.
{"formula": "Sr2Ca(AsO4)2", "space_group": "R-3m", "property": "orbital make-up of the electronic states", "method": {"name": "r²SCAN, with Löwdin's projections of the states", "program": "our DFT code", "known_error": "In our tests on 61 crystals, our DFT code and VASP agreed within 0.05 eV on a centre and 1 point on a share nine times in ten, but another choice of orbitals often changes a share by 10 to 60% of itself, and typically moves a centre by 0.1 eV, or by 0.3 for an early metal's d and 0.7 for a metal's p."}, "notes": ["Our DFT code projects the states on free atoms' orbitals, made orthogonal by Löwdin's method, and our own script averages over energy, so counts and shares are approximate.", "A shell's centre is the mean energy of the middle 80% of its filled states, over all its element's atoms, and its marks are the means around their 10% and 90% points. Its count includes its share of the bonds, so a formally empty shell has one too.", "What a shell has below the lowest energy that is counted, as in the 2s bands of N, O and F, is left out, so its count can be short.", "Energies are from the valence-band top, and states are counted down to −12 eV, or −17 for As 4s. A shell may have gaps between its marks, so its centre is a mean and needn't be a level. Weight in a distant band can pull a mark far out, and the centre too.", "The shares of the highest filled and the lowest empty state are means over any states that are degenerate with them. Those within 0.3 eV can differ, since a flatter band nearby can outweigh that state.", "The empty d shells of Sr and Ca are projected on for the shares, and not for the counts.", "The d shells of Sr and Ca are wide enough to take in part of the neighbours' states, so their weight in the filled states can be too high.", "The remaining notes are on the crystal's structure and ground state.", "The gap in r²SCAN is typically 20 to 30% too narrow, by our tests."], "caution": "Some of these results are doubtful; see the notes after them.", "structure": {"cell": {"a": 5.554, "c": 19.77}, "sites": [["Sr", "6c", 0, 0, 0.2015], ["Ca", "3a", 0, 0, 0], ["As", "6c", 0, 0, 0.4035], ["O", "6c", 0, 0, 0.3193], ["O", "18h", 0.1669, 0.8331, 0.0982]], "relaxed_in": "r²SCAN", "starting_structure": "a calculated one, made by putting other elements into a structure from the Materials Project or the Crystallography Open Database and relaxing it with the learned potential PET-OMat"}, "values": {"filled_shells": {"As 4s": {"electrons_per_atom": 0.5, "centre_eV": -7.49, "lower_mark_eV": -8.0, "upper_mark_eV": -7.3}, "As 4p": {"electrons_per_atom": 1.2, "centre_eV": -4.08, "lower_mark_eV": -4.6, "upper_mark_eV": -3.1}, "O 2p": {"electrons_per_atom": 5.1, "centre_eV": -1.79, "lower_mark_eV": -4.8, "upper_mark_eV": -0.3}}, "shares_within_0.3_eV_of_the_valence_band_top_percent": {"O 2p": 97, "Sr 4d": 1, "the rest": 1}, "shares_within_0.3_eV_of_the_conduction_band_bottom_percent": {"O 2p": 17, "As 4s": 15, "Sr 4d": 1, "the rest": 67}, "shares_of_the_highest_filled_state_percent": {"O 2p": 99, "the rest": 1}, "shares_of_the_lowest_empty_state_percent": {"As 4s": 15, "O 2p": 14, "the rest": 70}}, "ground_state": {"method": "r²SCAN", "program": "our DFT code", "energy_above_hull_meV_per_atom": 18, "magnetic_order": "none"}, "notes_on_the_results": {"notes": ["The rest of the states lies in shells that aren't named, such as most elements' outer s, or in no orbital, as between the atoms. At the conduction-band bottom it is so large that the named shells are a poor description. Most metals' empty p shells aren't projected on, so their neighbours' counts and shares take in part of that weight."]}, "run_times": {"this_property": ["Our DFT code, r²SCAN single point with density of states, 2 runs (13 atoms, 6×6×6 k-mesh, 12×12×12 k-mesh for the density of states): 16 to 18 s each on 16 vCPUs (AMD EPYC).", "Of these, the runs added for the analysis of the shells (methods run: r²SCAN) used 4.8 vCPU-minutes.", "Of these, the runs added for the analysis of the band edges (methods run: r²SCAN) used 4.3 vCPU-minutes.", "A calculation may also rest on runs that weren't added for it."]}}